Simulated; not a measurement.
{"formula": "Ag2HgSnSe2S2", "space_group": "C2", "property": "surface energy and band edges", "of": {"face": "(0 0 1)", "termination": "half a plane of Hg, with Se at 0.76 Å beneath it as cut"}, "method": {"name": "r²SCAN+rVV10 on a slab", "program": "dft"}, "notes": ["The cut leaves half of one plane on each side, and a face that ends in a whole plane can have very different values.", "The cut breaks 5.1 Ag–Se (2.64 Å), 2.6 Hg–S (2.63 Å) and 2.6 Hg–Se (2.64 Å) bonds per nm², for the two new faces together.", "The slab is bare and stoichiometric. A learned potential (PET-OMat) chose its cut and starting positions, from which r²SCAN+rVV10 relaxed it.", "The values leave out spin–orbit coupling.", "The remaining notes are on the crystal's structure and ground state.", "The ground state's two gaps alone don't show whether spin–orbit coupling has inverted the bands.", "r²SCAN+rVV10 puts Cu's and Ag's filled d levels too high, so such a compound's gap is typically 0.6 to 1.1 eV too narrow, and can close."], "caution": "Some of these results are doubtful; see the notes after them.", "values": {"surface_energy_J_per_m2": null, "ionisation_energy_eV": null, "electron_affinity_eV": null}, "structure": {"cell": {"a": 13.379, "b": 5.81, "c": 5.873, "beta": 115.6}, "sites": [["Ag", "4c", 0.2463, 0, 0.2898], ["Hg", "2a", 0, 0.5577, 0], ["Sn", "2b", 0, 0.0416, 0.5], ["Se", "4c", 0.1335, 0.7855, 0.8565], ["S", "4c", 0.1155, 0.2673, 0.3618]], "relaxed_in": "r²SCAN+rVV10", "starting_structure": "a calculated one from the Open Quantum Materials Database", "slab": {"atoms": 48, "thickness_A": 15.9, "surface_cell": {"a": 5.81, "b": 13.38, "gamma": 90.0}}}, "ground_state": {"method": "r²SCAN+rVV10", "program": "dft", "energy_above_hull_meV_per_atom": 29, "magnetic_order": "none"}, "notes_on_the_results": {"notes": ["More than 3.5 Å below the face, neighbouring atoms move 0.5 Å against each other as the slab relaxes, so it may no longer be a piece of this crystal. So its figures are unreliable, and none is given as a value."], "on_the_method": {"known_error": "None applies, since it gives no value."}}, "run_times": {"this_property": ["The learned potential PET-OMat, first guess at the structure, which DFT may not use (8 atoms): 11 s on 4 vCPUs (AMD EPYC).", "The learned potential PET-OMat, screening and relaxations of candidate slabs, 3 runs (at most 128 atoms): from 82 s (1 face) to 5.4 min (15 faces) on 16 vCPUs (AMD EPYC), summing to 8.2 min.", "r²SCAN+rVV10 relaxation in a fixed cell, 7 runs (cell with vacuum): from 40 s (32 atoms, 16 k-points, 5 steps) to 2.9 min (64 atoms, 12 k-points, 7 steps) on 16 vCPUs, summing to 11 min.", "r²SCAN+rVV10 single point, 18 runs: from 19 s (16 atoms, 105 k-points) to 4.0 min (64 atoms, 40 k-points, cell with vacuum) on 16 vCPUs, summing to 23 min.", "r²SCAN+rVV10 single point, 2 runs: 28 s (24 atoms, 9 k-points, cell with vacuum) and 32 s (8 atoms, 150 k-points) on 4 vCPUs (AMD EPYC).", "r²SCAN+rVV10 single point with band energies, 2 runs (cell with vacuum): 67 s (32 atoms, 25 k-points, bands at 28 k-points) and 3.0 min (64 atoms, 12 k-points, bands at 17 k-points) on 16 vCPUs.", "r²SCAN+rVV10 single point with band energies, 2 runs (8 atoms, bands at 1 k-point): 14 s (75 k-points) and 19 s (5×5×5 k-mesh) on 4 vCPUs (AMD EPYC).", "HSE06 single point with band energies, 2 runs (8 atoms, 75 k-points): 34 s (bands at 1 k-point) and 36 s (bands at 5 k-points) on 16 vCPUs (AMD EPYC).", "HSE06 single point, 2 runs: 72 s (8 atoms, 75 k-points) and 8.8 min (24 atoms, 9 k-points, cell with vacuum) on 16 vCPUs (AMD EPYC).", "HSE06 single point (48 atoms, 6 k-points, cell with vacuum): 26 min on 32 vCPUs (AMD EPYC).", "Together these used 29 vCPU-hours.", "These runs were for 5 cuts of its faces together."]}}